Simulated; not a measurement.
{"formula": "PbSc2(SeO3)4", "space_group": "P1", "property": "relaxed structure and formation energy", "method": {"name": "r²SCAN", "program": "dft", "known_error": "On oxides and halides in our tests, it missed measured formation enthalpies by 0.07 eV per atom and volumes by 1% on average. Its competing phases and elements may have used any of our builds. Put on one zero, their energies agreed within 0.13 meV per atom in nine of ten, but about one magnetic run in fifty ended in another state."}, "notes": ["A learned potential took the relaxation's first steps, and DFT finished it. No distortion of lower symmetry was looked for, except any that an order of spins or orbitals brings, so the crystal may be unstable against one.", "The values with spin–orbit coupling rest on a further run, with no atom moved. All the others leave it out. In our tests on four compounds of Pb, formation energies lay 0.12 eV per atom below measured enthalpies on average without the coupling, and 0.03 below with it.", "The hull is built from a list of measured and predicted phases of these elements, in the same method. Most of those were relaxed by a learned potential and then loosely by DFT, which in a few left the potential's cell as it was.", "In our tests the cohesive energies of 22 transition metals missed by 0.4 eV per atom on average, and a compound carries its elements' errors in proportion.", "Without spin–orbit coupling, which lowers free atoms of Tl, Pb, Bi and Po, the cohesive energy is too high.", "A label such as Sc1 counts that element's sites, in the structure's order.", "Our list of phases has no other structure of this formula, so none was compared.", "The gap in r²SCAN is typically 20 to 30% too narrow, by our tests.", "With spin–orbit coupling a gap in r²SCAN is usually too narrow, so it needn't be nearer the real one than the gap without."], "structure": {"cell": {"a": 5.386, "b": 6.926, "c": 7.919, "alpha": 94.19, "beta": 92.28, "gamma": 96.09}, "sites": [["Pb", "1a", -0.0047, 0.003, 0.0002], ["Sc", "1a", 0.1026, 0.004, 0.4786], ["Sc", "1a", 0.5894, 0.4994, 0.9711], ["Se", "1a", 0.0806, 0.4553, 0.7147], ["Se", "1a", 0.1074, 0.5511, 0.2338], ["Se", "1a", 0.5854, 0.8029, 0.6555], ["Se", "1a", 0.6092, 0.1975, 0.2921], ["O", "1a", 0.0932, 0.712, 0.4012], ["O", "1a", 0.0989, 0.2962, 0.5448], ["O", "1a", 0.2418, 0.355, 0.8723], ["O", "1a", 0.3164, 0.078, 0.2643], ["O", "1a", 0.4099, 0.5921, 0.1848], ["O", "1a", 0.4156, 0.9899, 0.6323], ["O", "1a", 0.5499, 0.7668, 0.8658], ["O", "1a", 0.6684, 0.2435, 0.0861], ["O", "1a", 0.7799, 0.4024, 0.7655], ["O", "1a", 0.7934, 0.0131, 0.3022], ["O", "1a", 0.8808, 0.9232, 0.6792], ["O", "1a", 0.9447, 0.6546, 0.0753]], "relaxed_in": "r²SCAN", "before_relaxation": {"source": "a guess, made by putting other elements into another crystal's structure, and relaxing or resizing it with learned potentials", "space_group": "P1", "cell": {"a": 5.37, "b": 6.986, "c": 7.885, "alpha": 93.96, "beta": 91.55, "gamma": 95.51}, "sites": [["Pb", "1a", 0, 0, 0], ["Sc", "1a", 0.1023, 0.0052, 0.4794], ["Sc", "1a", 0.5924, 0.4995, 0.9708], ["Se", "1a", 0.0881, 0.4549, 0.713], ["Se", "1a", 0.1031, 0.5511, 0.2368], ["Se", "1a", 0.5853, 0.8037, 0.6575], ["Se", "1a", 0.6079, 0.1974, 0.2903], ["O", "1a", 0.0954, 0.7161, 0.4016], ["O", "1a", 0.106, 0.2956, 0.5435], ["O", "1a", 0.2466, 0.355, 0.872], ["O", "1a", 0.3152, 0.0803, 0.2619], ["O", "1a", 0.4082, 0.5826, 0.1872], ["O", "1a", 0.4121, 0.9888, 0.6343], ["O", "1a", 0.548, 0.7666, 0.8686], ["O", "1a", 0.6741, 0.2429, 0.0836], ["O", "1a", 0.7853, 0.4057, 0.7641], ["O", "1a", 0.7936, 0.0138, 0.3027], ["O", "1a", 0.879, 0.9243, 0.6809], ["O", "1a", 0.9451, 0.6534, 0.075]]}}, "values": {"formation_energy_eV_per_atom": -1.733, "energy_above_hull_meV_per_atom": 0, "cohesive_energy_eV_per_atom": 4.63, "band_gap_eV": 4.26, "gap_is_direct": false, "least_direct_gap_eV": 4.28, "density_g_per_cm3": 4.57, "volume_Å3_per_atom": 15.4, "magnetic_order": "none", "formation_energy_with_spin_orbit_eV_per_atom": -1.712, "band_gap_with_spin_orbit_eV": 3.7, "least_direct_gap_with_spin_orbit_eV": 3.71, "dimensions_of_bonding": 3, "is_polar": true, "nearest_neighbours_Å": {"Se–O": 1.68, "Sc–O": 2.05, "Pb–O": 2.52}, "neighbours": {"Pb": "7 O at 2.52 to 2.92 Å", "Sc1 and Sc2": "6 O at 2.05 to 2.19 Å [ScO₆ octahedron, angles 83 to 96°]", "Se1, Se2, Se3 and Se4": "3 O at 1.68 to 1.74 Å [SeO₃ trigonal pyramid]", "O1, O2, O5, O6 and O9": "1 Se at 1.68 to 1.69 Å and 1 Sc at 2.05 to 2.08 Å (Se–O–Sc 129 to 145°)", "O3, O4, O7, O8 and O10": "1 Se at 1.70 to 1.72 Å, 1 Sc at 2.11 to 2.15 Å (Se–O–Sc 119 to 126°) and 1 Pb at 2.62 to 2.92 Å", "O11 and O12": "1 Se at 1.71 to 1.74 Å, 1 Sc at 2.10 to 2.19 Å (Se–O–Sc 118 to 125°) and 1 Pb at 2.52 to 2.60 Å"}, "shortest_distances_of_other_pairs_Å": {"Pb–Sc": 3.81}, "lowest_mixture_of_other_formulas": [{"formula": "Sc2(SeO3)3", "space_group": "P6_3/m", "share_of_atoms": 0.737, "formation_energy_eV_per_atom": -1.937, "structure_is_from": "the Materials Project"}, {"formula": "PbSeO3", "space_group": "P2_1/m", "share_of_atoms": 0.263, "formation_energy_eV_per_atom": -1.117, "structure_is_from": "the Materials Project"}], "energy_above_that_mixture_meV_per_atom": -11}, "notes_on_the_results": {"notes": ["Through its 7 O, Pb shares edges with 2 Sc and 2 Se, and corners with 3 Sc and 3 Se. Through its 6 O, Sc1 shares an edge with 1 Pb, and corners with 1 Pb and 6 Se. Through its 6 O, Sc2 shares an edge with 1 Pb, and corners with 2 Pb and 6 Se. Through their 3 O, Se1 and Se2 each share corners with 1 Pb and 3 Sc. Through its 3 O, Se3 shares an edge with 1 Pb, and corners with 3 Sc. Through its 3 O, Se4 shares an edge with 1 Pb, and corners with 1 Pb and 3 Sc.", "The formation energy is relative to fcc Pb, hcp Sc (ferromagnetic in r²SCAN, unlike the real metal; the moments lower that metal by about 40 meV per Sc atom), trigonal Se and O₂ molecules.", "The relaxed crystal is itself among the listed phases, one built by analogy with a form of PbFe₂Se₄O₁₂.", "No moments survive from a start with parallel spins.", "The band gap is indirect, from the zone-boundary point k = (0, 0.5, −0.5) to the zone-boundary point k = (0, 0, 0.5). The least direct gap lies at the zone-boundary point k = (0, 0.5, −0.5). Here k is in the reciprocal axes of the conventional cell."]}, "run_times": {"relaxation_and_ground_state": ["The learned potential PET-MAD, first guess at the structure, which DFT may not use (19 atoms): 15 s on 4 vCPUs (AMD EPYC).", "r²SCAN single point, 2 runs (19 atoms): 15 s (36 k-points, spin-polarised) and 29 s (140 k-points) on 16 vCPUs (Intel Xeon).", "r²SCAN single point (19 atoms, 24 k-points): 27 s on 4 vCPUs (Intel Xeon).", "r²SCAN relaxation (19 atoms, 36 k-points, 6 steps): 20 s on 16 vCPUs (Intel Xeon).", "r²SCAN single point with band energies, 3 runs (19 atoms, 36 k-points): from 15 s (bands at 15 k-points) to 37 s (bands at 129 k-points) on 16 vCPUs (Intel Xeon), summing to 69 s.", "r²SCAN+SOC single point with band energies, 2 runs (19 atoms, 24 k-points): 16 s (bands at 13 k-points) and 30 s (with a search for the band edges over many further k-points) on 16 vCPUs.", "Together these used 51 vCPU-minutes."]}}